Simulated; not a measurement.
{"formula": "NiRuZnGe", "space_group": "Pmmm", "property": "orbital make-up of the electronic states", "method": {"name": "r²SCAN, with Löwdin's projections of the states", "program": "our DFT code", "known_error": "In our tests on 61 crystals, our DFT code and VASP agreed within 0.05 eV on a centre and 1 point on a share nine times in ten, but another choice of orbitals often changes a share by 10 to 60% of itself, and typically moves a centre by 0.1 eV, or by 0.3 for an early metal's d and 0.7 for a metal's p."}, "notes": ["Our DFT code projects the states on free atoms' orbitals, made orthogonal by Löwdin's method, and our own script averages over energy, so counts and shares are approximate.", "A shell's centre is the mean energy of the middle 80% of its filled states, over all its element's atoms, and its marks are the means around their 10% and 90% points. Its count includes its share of the bonds, so a formally empty shell has one too.", "In our tests against measurement (in arXiv:1505.05245 and arXiv:2007.11150), r²SCAN put the d states of Zn and Cd 1.6 to 3.2 eV too high.", "Energies are from the Fermi level, and states are counted down to −12 eV, or −17 for Zn 3d, Ge 4s and Ge 4p. A shell may have gaps between its marks, so its centre is a mean and needn't be a level. Weight in a distant band can pull a mark far out, and the centre too.", "Densities of states are of both spins, and are converged to about 5%, except beside narrow peaks and in dips. Those at the Fermi level are averaged over about 0.1 eV, so beside a steep edge they take in its tail.", "The rest of the states lies in shells that aren't named, such as most elements' outer s, or in no orbital, as between the atoms. Most metals' empty p shells aren't projected on, so their neighbours' counts and shares take in part of that weight."], "values": {"filled_shells": {"Ni 3d": {"electrons_per_atom": 9.0, "centre_eV": -2.17, "lower_mark_eV": -3.9, "upper_mark_eV": -1.2}, "Ru 4d": {"electrons_per_atom": 7.7, "centre_eV": -2.91, "lower_mark_eV": -6.2, "upper_mark_eV": -1.0}, "Zn 3d": {"electrons_per_atom": 10.0, "centre_eV": -7.75, "lower_mark_eV": -8.0, "upper_mark_eV": -6.8}, "Ge 4s": {"electrons_per_atom": 1.4, "centre_eV": -10.28, "lower_mark_eV": -12.1, "upper_mark_eV": -5.5}, "Ge 4p": {"electrons_per_atom": 3.0, "centre_eV": -5.12, "lower_mark_eV": -8.3, "upper_mark_eV": -2.1}}, "states_at_the_fermi_level_per_eV_per_atom": 0.39, "mean_states_per_eV_per_atom_in_ranges_from_the_fermi_level": {"−1.5 to 0 eV": 0.64, "−0.3 to 0 eV": 0.28, "0 to 0.3 eV": 0.51, "0 to 1.5 eV": 0.48}, "shares_at_the_fermi_level_percent": {"Ru 4d": 39, "Ni 3d": 28, "Ge 4p": 17, "Ge 4s": 4, "Zn 3d": 1, "the rest": 12}, "states_at_the_fermi_level_per_eV_per_atom_of_its_element": {"Ni 3d": 0.44, "Ru 4d": 0.61, "Zn 3d": 0.011, "Ge 4s": 0.063, "Ge 4p": 0.27}}, "structure": {"cell": {"a": 3.046, "b": 4.038, "c": 4.131}, "sites": [["Ni", "1a", 0, 0, 0], ["Ru", "1g", 0, 0.5, 0.5], ["Zn", "1f", 0.5, 0.5, 0], ["Ge", "1d", 0.5, 0, 0.5]], "relaxed_in": "r²SCAN", "starting_structure": "a calculated one from the Alexandria database"}, "ground_state": {"method": "r²SCAN", "program": "our DFT code", "energy_above_hull_meV_per_atom": 72, "magnetic_order": "none"}, "notes_on_the_results": {"notes": ["Within 1.5 eV of the Fermi level the density of states, per eV and atom and averaged over about 0.1 eV, is highest (1.63) at the lower end of that range. Within 1.5 eV of the Fermi level it is lowest (0.23) at −0.30 eV."]}, "run_times": {"this_property": ["Our DFT code, r²SCAN single point with density of states (4 atoms, 972 k-points, 5,632-point k-mesh for the density of states): 75 s on 4 vCPUs (Intel Xeon)."]}}